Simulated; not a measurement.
{"material": "Al(111) on Sc-ended ScB₂(0001) (aluminium diboride structure)", "family": "metal films on borides", "design": {"metal": "Al(111)", "substrate": "ScB2(0001):Sc"}, "interface": "Al(111) on Sc-ended ScB₂(0001) (aluminium diboride structure)", "metal_structure": "fcc", "model": "A clean film on a clean face, at 0 K. It is strained to a common cell with at least six of its atoms to a layer, and never to a smaller one or a multiple of that, even where the two lattices match, so it usually meets the face at many different sites. The work of adhesion is the work to part them, or twice the metal's surface energy if that is less. The contact angle follows from it by the Young–Dupré equation.", "method": "r²SCAN+rVV10 with PAW at 450 eV, in the DFT code. The learned potential PET-MAD searched for the face's reconstruction and the film's placing, and DFT relaxed the lowest that it found, with the ceramic's lower half held and the film's outer layers rigid. There is no dipole correction. Each material's crystal and surface energy, and an insulator's band edges, were calculated once beforehand, and aren't among this design's timed runs.", "check_against_measurements": {"summary": "The work of adhesion was compared with published wetting, mostly read at second hand (Samsonov 1973, Passerone 2006 and 2007, and others). Nearly all is of liquid drops, whose works were divided by 0.78, the median ratio of the liquids' measured tensions to the calculated surface energies. On 18 pairs, changes were 1.21 J/m² off, against 1.36 for predicting none. All 18 were calculated to wet fully, though 13 were measured at over 90°, perhaps on oxidised faces. Each value is then twice the metal's surface energy, whatever the substrate. With one disputed pair, Cu on TiB₂, the method is no better than predicting no change. The height is unchecked. Those pairs are all on TiB₂, ZrB₂ and HfB₂, so the other borides are unchecked, as are films of Sb, Bi and compounds.", "properties": {"work of adhesion": {"bar": "missed, with an error in a change of 1.21 J/m² where at most 0.45 was allowed, and 55% of signs right where 80% were needed", "least_change_taken_as_resolved": "1.3 J/m²"}}}, "warnings": ["This face's ending names its highest atoms, or an ionic crystal's highest cation, which needn't make up its whole outer plane."], "work_of_adhesion_J_per_m2": 2.06, "work_to_part_J_per_m2": 2.74, "work_to_part_before_sides_relax_J_per_m2": 2.91, "work_to_part_by_PET_MAD_J_per_m2": 2.66, "given_back_as_sides_relax_J_per_m2": {"film": 0.14, "ceramic": 0.03}, "contact_angle_degrees": 0, "metal_surface_energy_J_per_m2": 1.03, "ceramic_surface_energy_mean_of_both_faces_J_per_m2": 3.67, "first_layer_above_highest_ceramic_atom_angstrom": 2.46, "first_layer_to_nearest_ceramic_atom": {"Al–B": {"least_angstrom": 4.15, "mean_angstrom": 4.35, "film_atoms": 9, "film_atoms_near_the_least": 8, "near_means_within_angstrom": 0.35}, "Al–Sc": {"least_angstrom": 2.83, "mean_angstrom": 2.88, "film_atoms": 9, "film_atoms_near_the_least": 9, "near_means_within_angstrom": 0.35}}, "in_the_top_angstrom_of_a_cell_of_the_bare_face": "1 Sc", "area_angstrom2": 59.7, "film_principal_strains": [-0.0185, -0.0185], "angle_as_laid_between_film_shortest_in_plane_bond_and_face_shortest_repeat_degrees": 19.1, "k_mesh": [4, 4, 1], "crystals": ["ScB₂ is indexed in P6/mmm, with a = 3.139 Å, c = 3.518 Å, as DFT relaxed it. It started from the Crystallography Open Database's entry 1510831, which PET-MAD relaxed first."], "structure_relaxed_by_PET_MAD": {"cell_angstrom": [[-7.849, 2.719, 0.0], [1.57, -8.156, 0.0], [0.0, 0.0, 29.244]], "elements": ["B", "B", "B", "B", "B", "B", "B", "B", "B", "B", "B", "B", "B", "B", "Sc", "Sc", "Sc", "Sc", "Sc", "Sc", "Sc", "B", "B", "B", "B", "B", "B", "B", "B", "B", "B", "B", "B", "B", "B", "Sc", "Sc", "Sc", "Sc", "Sc", "Sc", "Sc", "B", "B", "B", "B", "B", "B", "B", "B", "B", "B", "B", "B", "B", "B", "Sc", "Sc", "Sc", "Sc", "Sc", "Sc", "Sc", "Al", "Al", "Al", "Al", "Al", "Al", "Al", "Al", "Al", "Al", "Al", "Al", "Al", "Al", "Al", "Al", "Al", "Al", "Al", "Al", "Al", "Al", "Al", "Al", "Al", "Al", "Al", "Al", "Al", "Al", "Al", "Al", "Al", "Al", "Al", "Al"], "positions_angstrom": [[-3.143, -3.626, 5.5], [-4.713, -0.907, 5.5], [-6.283, 1.812, 5.5], [-0.004, -3.626, 5.5], [-1.574, -0.907, 5.5], [-1.574, -6.345, 5.5], [-6.283, -3.626, 5.5], [-1.57, -4.535, 5.5], [-3.14, -1.816, 5.5], [-4.71, 0.903, 5.5], [-6.279, -1.816, 5.5], [-0.0, -1.816, 5.5], [-0.0, -7.254, 5.5], [-4.71, -4.535, 5.5], [-3.141, -5.439, 7.097], [-4.711, -2.72, 7.097], [-6.28, -0.002, 7.097], [-0.002, -5.439, 7.097], [-1.571, -2.72, 7.097], [-3.141, -0.002, 7.097], [-0.002, -0.002, 7.097], [-3.139, -3.625, 8.917], [-4.709, -0.906, 8.917], [-6.279, 1.812, 8.917], [-0.0, -3.625, 8.917], [-1.57, -0.906, 8.917], [-1.57, -6.344, 8.917], [-6.279, -3.625, 8.917], [-1.57, -4.531, 8.917], [-3.139, -1.812, 8.917], [-4.709, 0.906, 8.917], [-6.279, -1.812, 8.917], [-0.0, -1.812, 8.917], [-0.0, -7.25, 8.917], [-4.709, -4.531, 8.917], [-3.139, -5.437, 10.672], [-4.707, -2.714, 10.674], [-6.276, 0.002, 10.673], [-0.001, -5.437, 10.671], [-1.57, -2.713, 10.672], [-3.14, 0.002, 10.684], [-0.002, 0.004, 10.672], [-3.131, -3.622, 12.459], [-4.701, -0.912, 12.481], [-6.277, 1.809, 12.458], [0.004, -3.624, 12.446], [-1.572, -0.896, 12.479], [-1.578, -6.35, 12.474], [-6.28, -3.622, 12.456], [-1.572, -4.533, 12.454], [-3.131, -1.808, 12.481], [-4.708, 0.898, 12.476], [-6.27, -1.816, 12.458], [0.004, -1.805, 12.456], [-0.008, -7.249, 12.474], [-4.704, -4.531, 12.45], [-3.172, -5.43, 14.182], [-4.689, -2.771, 14.187], [-6.307, -0.028, 14.181], [-0.014, -5.402, 14.16], [-1.508, -2.724, 14.169], [-3.157, 0.01, 14.253], [1.6, -8.113, 14.172], [-7.146, -3.795, 16.682], [-8.346, 1.594, 16.708], [-12.479, -1.867, 16.659], [-7.762, -0.968, 16.636], [-13.363, 3.718, 16.7], [-9.662, -2.789, 16.694], [-13.054, 1.061, 16.739], [-10.836, 2.665, 17.119], [-10.554, -0.043, 16.722], [-8.757, -3.935, 19.169], [-9.807, 1.422, 19.18], [-6.16, -4.887, 19.041], [-9.306, -1.258, 19.028], [-7.211, 0.555, 19.026], [-11.395, -3.056, 19.052], [-6.69, -2.159, 19.037], [-12.48, 2.378, 19.167], [-11.936, -0.355, 19.063], [-11.921, 3.881, 21.441], [-11.397, 1.162, 21.441], [-9.304, 2.975, 21.441], [-10.874, -1.557, 21.441], [-8.781, 0.256, 21.441], [-6.688, 2.068, 21.441], [-8.258, -2.463, 21.441], [-6.165, -0.65, 21.441], [-5.642, -3.369, 21.441], [-7.212, -3.671, 23.744], [-8.258, 1.766, 23.744], [-12.444, -1.859, 23.744], [-7.735, -0.952, 23.744], [-13.49, 3.579, 23.744], [-9.828, -2.765, 23.744], [-12.967, 0.86, 23.744], [-10.874, 2.673, 23.744], [-10.351, -0.046, 23.744]]}, "structure_relaxed_by_DFT": {"cell_angstrom": [[-7.849, 2.719, 0.0], [1.57, -8.156, 0.0], [0.0, 0.0, 29.244]], "elements": ["B", "B", "B", "B", "B", "B", "B", "B", "B", "B", "B", "B", "B", "B", "Sc", "Sc", "Sc", "Sc", "Sc", "Sc", "Sc", "B", "B", "B", "B", "B", "B", "B", "B", "B", "B", "B", "B", "B", "B", "Sc", "Sc", "Sc", "Sc", "Sc", "Sc", "Sc", "B", "B", "B", "B", "B", "B", "B", "B", "B", "B", "B", "B", "B", "B", "Sc", "Sc", "Sc", "Sc", "Sc", "Sc", "Sc", "Al", "Al", "Al", "Al", "Al", "Al", "Al", "Al", "Al", "Al", "Al", "Al", "Al", "Al", "Al", "Al", "Al", "Al", "Al", "Al", "Al", "Al", "Al", "Al", "Al", "Al", "Al", "Al", "Al", "Al", "Al", "Al", "Al", "Al", "Al", "Al"], "positions_angstrom": [[-3.143, -3.626, 5.5], [-4.713, -0.907, 5.5], [-6.283, 1.812, 5.5], [-0.004, -3.626, 5.5], [-1.574, -0.907, 5.5], [-1.574, -6.345, 5.5], [-6.283, -3.626, 5.5], [-1.57, -4.535, 5.5], [-3.14, -1.816, 5.5], [-4.71, 0.903, 5.5], [-6.279, -1.816, 5.5], [-0.0, -1.816, 5.5], [-0.0, -7.254, 5.5], [-4.71, -4.535, 5.5], [-3.141, -5.439, 7.097], [-4.711, -2.72, 7.097], [-6.28, -0.002, 7.097], [-0.002, -5.439, 7.097], [-1.571, -2.72, 7.097], [-3.141, -0.002, 7.097], [-0.002, -0.002, 7.097], [-3.139, -3.625, 8.917], [-4.709, -0.906, 8.917], [-6.279, 1.812, 8.917], [0.0, -3.625, 8.917], [-1.57, -0.906, 8.917], [-1.57, -6.344, 8.917], [-6.279, -3.625, 8.917], [-1.57, -4.531, 8.917], [-3.139, -1.812, 8.917], [-4.709, 0.906, 8.917], [-6.279, -1.812, 8.917], [0.0, -1.812, 8.917], [0.0, -7.25, 8.917], [-4.709, -4.531, 8.917], [-3.137, -5.442, 10.654], [-4.706, -2.718, 10.654], [-6.275, -0.002, 10.654], [-0.0, -5.442, 10.653], [-1.57, -2.718, 10.654], [-3.138, -0.003, 10.662], [-0.002, -0.002, 10.654], [-3.128, -3.624, 12.436], [-4.699, -0.913, 12.458], [-6.277, 1.803, 12.433], [0.004, -3.629, 12.423], [-1.571, -0.9, 12.46], [-1.574, -6.355, 12.454], [-6.281, -3.624, 12.433], [-1.574, -4.536, 12.433], [-3.131, -1.809, 12.462], [-4.705, 0.894, 12.455], [-6.269, -1.822, 12.435], [0.005, -1.807, 12.436], [-0.007, -7.254, 12.455], [-4.704, -4.535, 12.428], [-3.169, -5.433, 14.123], [-4.696, -2.771, 14.133], [-6.305, -0.032, 14.122], [-0.011, -5.408, 14.111], [-1.515, -2.734, 14.122], [-3.149, 0.004, 14.236], [1.605, -8.126, 14.124], [-7.15, -3.794, 16.639], [-8.371, 1.607, 16.676], [-12.482, -1.852, 16.594], [-7.769, -0.959, 16.576], [-13.391, 3.728, 16.653], [-9.667, -2.795, 16.652], [-13.054, 1.073, 16.694], [-10.857, 2.674, 17.094], [-10.554, -0.036, 16.691], [-8.762, -3.939, 19.171], [-9.82, 1.432, 19.173], [-6.16, -4.882, 19.029], [-9.314, -1.259, 19.03], [-7.219, 0.563, 19.03], [-11.403, -3.052, 19.035], [-6.692, -2.151, 19.037], [-12.484, 2.388, 19.176], [-11.942, -0.352, 19.057], [-11.926, 3.885, 21.448], [-11.403, 1.166, 21.448], [-9.31, 2.979, 21.448], [-10.88, -1.553, 21.448], [-8.787, 0.26, 21.448], [-6.694, 2.072, 21.448], [-8.264, -2.459, 21.448], [-6.171, -0.646, 21.448], [-5.647, -3.365, 21.448], [-7.217, -3.667, 23.751], [-8.264, 1.77, 23.751], [-12.449, -1.855, 23.751], [-7.74, -0.948, 23.751], [-13.496, 3.583, 23.751], [-9.833, -2.761, 23.751], [-12.973, 0.864, 23.751], [-10.88, 2.676, 23.751], [-10.356, -0.042, 23.751]]}, "work_of_adhesion_is_capped": "The calculated work to part is larger than the metal's own work of cohesion, so the work of adhesion is the latter. The work to part is the interface's, and a margin of under about 0.1 J/m² doesn't settle which would break first.", "run_times": ["search of a film's placings with PET-MAD (99 atoms): 48 s on 16 vCPUs (AMD EPYC).", "r²SCAN+rVV10 relaxation of a slab, 5 runs (36 to 99 atoms): 22 to 152 s each on 16 vCPUs (AMD EPYC, Intel Xeon)."]}